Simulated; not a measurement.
{"formula": "CsBaB3O6", "space_group": "P321", "property": "point defect", "of": {"defect": "O vacancy", "site": ["O", "6g", 0.0853, 0.5009, 0.7041]}, "method": {"name": "HSE06 supercell at one k-point, with the atoms held where r²SCAN left them after a search in PBEsol, and corrected for its size", "program": "VASP 6.6.1, with our DFT code for the band gap and the permittivities, and pydefect 0.10.1 for the correction", "known_error": "Seven anion vacancies' levels were 0.5 eV from measured ones on average."}, "notes": ["Only the nearest neighbours are listed, so longer bonds may be left out.", "The remaining notes are on the crystal's structure and ground state.", "The gap in r²SCAN is typically 20 to 30% too narrow, by our tests."], "caution": "Some of these results are doubtful; see the notes after them.", "values": {"host_band_gap_eV": 5.67, "stable_charges": [2, 0], "further_charges_may_be_stable": true, "transition_levels": [{"charges": "+2/0", "above_valence_band_eV": 2.87, "below_conduction_band_eV": 2.79}]}, "structure": {"cell": {"a": 12.556, "c": 7.495}, "sites": [["Cs", "3e", 0.3034, 0, 0], ["Cs", "3e", 0.635, 0, 0], ["Ba", "3f", 0.2962, 0, 0.5], ["Ba", "3f", 0.6311, 0, 0.5], ["B", "6g", 0.0417, 0.9124, 0.7143], ["B", "6g", 0.2048, 0.5791, 0.7112], ["B", "6g", 0.2666, 0.5353, 0.2902], ["O", "6g", 0.0407, 0.1245, 0.2817], ["O", "6g", 0.0853, 0.5009, 0.7041], ["O", "6g", 0.0854, 0.8367, 0.7043], ["O", "6g", 0.208, 0.414, 0.2978], ["O", "6g", 0.2061, 0.6038, 0.2867], ["O", "6g", 0.2487, 0.7066, 0.7145]], "relaxed_in": "r²SCAN", "starting_structure": "a calculated one from the Materials Project"}, "ground_state": {"method": "r²SCAN", "program": "our DFT code", "energy_above_hull_meV_per_atom": 3, "magnetic_order": "none"}, "notes_on_the_results": {"notes": ["Charges from +2 to 0 were calculated, in a supercell of 132 atoms whose images lie 12.6 Å apart. There, at one mean-value k-point, away from Γ, VASP relaxed eight defect structures with PBEsol, and then, with r²SCAN, the best at each charge that the defect held. A relaxation stops, often at its first step in the second functional, once it is predicted to gain under 4 meV more in the first or 8 meV in the second, and that gain is counted. One that runs out of steps may have up to 50 meV left. The size correction (after Kumagai and Oba) uses a static permittivity taken as 7.3 to 7.6 by axis. In our DFT code's perturbation theory with r²SCAN a polar vibration is too near zero in frequency to fix the permittivity, and that vibration is taken as real and very soft. Of two sites it is on the one that is lowest at a charge of +2, by 1.53 eV in PBEsol. Its other charges were started only there, and on another site its levels may differ. Of the six sites that O has, only three were calculated.", "VASP then ran HSE06 on three of the defect's structures and on the perfect cell, with the atoms held. Those are the states that were stable in r²SCAN or might become so, and the hybrid hasn't tested any other charge. The valence-band top is the perfect cell's highest level, moved by r²SCAN's step from its k-point to the true top, and the gap of 5.7 eV is HSE06's by our DFT code.", "As the Fermi level rises through the gap, the defect's charge goes from +2 to 0. (+2/0) lies 2.87 eV above the valence-band top and 2.79 eV below the conduction-band bottom. It takes more than one electron at once (negative U), and there the charge +1 lies 0.11 eV higher. No negative state was found to be stable in the gap.", "Counting from the valence-band top, the study from r²SCAN's energies, in the same gap, has (+2/0) at 2.82 eV.", "At a charge of +2, one B atom nearby moves 1.4 Å away from the site, and then has 3 O at 1.35 to 1.42 Å. At a charge of 0, its nearest B (at first 1.32 Å away) moves about 0.1 Å inwards.", "It didn't settle on every site, so a lower one may have been missed. No run was made at a negative charge, since the search stops where PBEsol shows no level of the defect's own for more electrons, so such a state isn't ruled out.", "HSE06 often makes so wide a gap too narrow, by a few tenths of an eV or, in the widest, by over 2 eV, so levels may lie further from one edge or both than is given, and one just inside the true gap may be missed."]}, "run_times": {"this_property": ["Our DFT code, r²SCAN single point (66 atoms, 9 k-points): 33 s on 4 vCPUs (Intel Xeon).", "Our DFT code, HSE06 single point (66 atoms, 9 k-points): 4.0 min on 32 vCPUs (Intel Xeon).", "Our DFT code, r²SCAN single point with band energies (66 atoms, 36 k-points, bands at 4 k-points): 17 s on 16 vCPUs (AMD EPYC).", "Our DFT code, r²SCAN DFPT Γ-point phonons, permittivity and Born charges with their ground state (66 atoms, 9 k-points, further k-points of its own for the field's response): 5.8 min on 16 vCPUs (Intel Xeon).", "pydefect, finite-size charge corrections, 9 runs: 2 to 3 s each on 4 vCPUs (AMD EPYC), summing to 22 s.", "Its runs, timed or not, include those on the perfect crystal, and the semilocal search for the defect's structures."]}}